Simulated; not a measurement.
{"material": "amorphous Nb₀.₆Si₀.₄O₂.₃ on Ge", "family": "amorphous insulators on silicon, germanium and other cubic channels", "design": {"channel": "Ge", "host": "Nb", "guest": "Si", "share": 0.4, "nitrogen": 0}, "what": "one periodic stack of amorphous Nb₀.₆Si₀.₄O₂.₃ and Ge(001), with two interfaces", "formula": "Nb24Ge88O108Si16", "method": "A stack is periodic, with two abrupt interfaces on Ge(001), and has no native oxide, interlayer, hydrogen or fixed charge. The insulator has just enough extra anions to take the electrons of the faces' cut bonds. The insulator was melted and quenched between the faces by the learned potential PET-MAD, with every mass set to 25 u, under restraints that keep the channel whole, its back bonds free of anions, the anions apart and the film unpolarised. Then r²SCAN relaxed it for up to about eight steps at one k-point, with the channel's inner planes held, and lined up the two sides by the potentials at their atoms. The insulator's edges are medians over 6 cells of the glass alone, which PET-MAD quenched and r²SCAN relaxed. They are from PBE0 with 1/ε∞ of exact exchange, in one snapshot of PET-MAD's zero-point and 300 K vibrations. The channel's edges are HSE06's at r²SCAN's lattice, with the valence edge raised as spin–orbit coupling raises r²SCAN's. The code is our DFT code, but for the channel's lattice and spin–orbit shift and the glass's ε∞, which are VASP's.", "check_against_measurements": {"summary": "This method failed its check, against internal photoemission from one group on 12 channels and photoemission from seven groups on silicon. Between channels, a change in the insulator's conduction edge over the channel's valence edge was 0.68 eV off (root mean square), where 0.5 was allowed and predicting no change gives 0.70. A change of insulator was 0.69 eV off for electrons, against 0.64, and 0.87 for holes, against 0.92. Without silica, both were about twice as far off as predicting no change. Against internal photoemission, the conduction edges of insulators other than silica lay 0.5 eV too low on silicon, on average, and 0.5 eV too high on germanium. Barriers for holes were 0.7 eV too high on average, and Al₂O₃'s and HfO₂'s on silicon 0.9 to 2.3 eV too high. Nine of the alloy channels weren't compared, SiGe among them. The channel's gap, which the barrier for electrons subtracts, is unchecked, as are the density, the permittivity and the bonds.", "properties": {}}, "caveats": ["The potential feels no long-range field, and it sets where the ions near the interface end up, and so the interface's dipole. Melting eight pairs again in r²SCAN moved their mean barriers by up to 0.7 eV, and the standard errors leave that out.", "A stack has a gap if r²SCAN gives it over 0.3 eV at its one k-point. The others are averaged in, and the mean is unsound if they are the majority.", "By our own rule, a cell is partly crystallised if its cations' strongest Bragg peak is over half a perfect crystal's. Glassy ones have 0.15 to 0.4 of it, and some lie between.", "The hybrid's gaps of these glasses can miss those of real films by about 2 eV either way. Silica's is 9.9 eV against a measured 8.9 (Afanas'ev and Stesmans, 2000)."], "this_stack": {"electron_barrier_ev": 1.194, "hole_barrier_ev": 4.327, "r2scan_gap_at_one_k_point_ev": 0.802}, "mean_of_all_stacks": {"electron_barrier_ev": 1.628, "hole_barrier_ev": 3.892, "percent_with_a_gap": 80.0}, "partly_crystallised": false, "strongest_bragg_peak_of_the_cations": 0.206, "mean_atom_of_the_channel_faces": {"bonds_to_insulator_anions": 2.25, "bonds_to_insulator_cations": 0.0, "bonds_along_the_face": 0.0, "share_with_under_four_bonds": 0.0}, "largest_force_left_ev_angstrom": 0.099, "quench_ps": 13.8, "structure_from_learned_potential": {"lattice_angstrom": [[11.361, 0.0, 0.0], [0.0, 11.361, 0.0], [0.0, 0.0, 36.017]], "sites_fractional": [["Ge", 0.0174, 0.0188, 0.3901], ["Ge", 0.2115, 0.2299, 0.3894], ["Ge", 0.02, 0.5589, 0.4155], ["Ge", 0.247, 0.7412, 0.3917], ["Ge", 0.5177, 0.0162, 0.388], ["Ge", 0.7205, 0.219, 0.3897], ["Ge", 0.5186, 0.5172, 0.401], ["Ge", 0.7203, 0.7322, 0.3961], ["Ge", 0.098, 0.3929, 0.3598], ["Ge", 0.3688, 0.1285, 0.354], ["Ge", 0.1277, 0.8756, 0.3536], ["Ge", 0.3832, 0.6199, 0.3547], ["Ge", 0.6165, 0.3752, 0.3551], ["Ge", 0.8726, 0.1245, 0.3526], ["Ge", 0.6288, 0.8737, 0.3526], ["Ge", 0.879, 0.6187, 0.3611], ["Ge", 0.0003, 0.2548, 0.3162], ["Ge", 0.2507, 0.9998, 0.3148], ["Ge", 0.9953, 0.7472, 0.3174], ["Ge", 0.2456, 0.4957, 0.3179], ["Ge", 0.4961, 0.2514, 0.3151], ["Ge", 0.7521, 0.9979, 0.3143], ["Ge", 0.4999, 0.7491, 0.3152], ["Ge", 0.7513, 0.4993, 0.3177], ["Ge", 0.125, 0.125, 0.276], ["Ge", 0.375, 0.375, 0.276], ["Ge", 0.125, 0.625, 0.276], ["Ge", 0.375, 0.875, 0.276], ["Ge", 0.625, 0.125, 0.276], ["Ge", 0.875, 0.375, 0.276], ["Ge", 0.625, 0.625, 0.276], ["Ge", 0.875, 0.875, 0.276], ["Ge", 0.0, 0.0, 0.2366], ["Ge", 0.25, 0.25, 0.2366], ["Ge", 0.0, 0.5, 0.2366], ["Ge", 0.25, 0.75, 0.2366], ["Ge", 0.5, 0.0, 0.2366], ["Ge", 0.75, 0.25, 0.2366], ["Ge", 0.5, 0.5, 0.2366], ["Ge", 0.75, 0.75, 0.2366], ["Ge", 0.125, 0.375, 0.1971], ["Ge", 0.375, 0.125, 0.1971], ["Ge", 0.125, 0.875, 0.1971], ["Ge", 0.375, 0.625, 0.1971], ["Ge", 0.625, 0.375, 0.1971], ["Ge", 0.875, 0.125, 0.1971], ["Ge", 0.625, 0.875, 0.1971], ["Ge", 0.875, 0.625, 0.1971], ["Ge", 0.0, 0.25, 0.1577], ["Ge", 0.25, 0.0, 0.1577], ["Ge", 0.0, 0.75, 0.1577], ["Ge", 0.25, 0.5, 0.1577], ["Ge", 0.5, 0.25, 0.1577], ["Ge", 0.75, 0.0, 0.1577], ["Ge", 0.5, 0.75, 0.1577], ["Ge", 0.75, 0.5, 0.1577], ["Ge", 0.125, 0.125, 0.1183], ["Ge", 0.375, 0.375, 0.1183], ["Ge", 0.125, 0.625, 0.1183], ["Ge", 0.375, 0.875, 0.1183], ["Ge", 0.625, 0.125, 0.1183], ["Ge", 0.875, 0.375, 0.1183], ["Ge", 0.625, 0.625, 0.1183], ["Ge", 0.875, 0.875, 0.1183], ["Ge", 0.9972, 0.9995, 0.0783], ["Ge", 0.2574, 0.2484, 0.0773], ["Ge", 0.001, 0.4991, 0.076], ["Ge", 0.2451, 0.7526, 0.0765], ["Ge", 0.4988, 0.0053, 0.0775], ["Ge", 0.7528, 0.249, 0.0784], ["Ge", 0.4952, 0.5027, 0.0811], ["Ge", 0.7563, 0.7486, 0.0787], ["Ge", 0.1284, 0.3672, 0.038], ["Ge", 0.3882, 0.1371, 0.034], ["Ge", 0.1205, 0.8826, 0.0358], ["Ge", 0.3741, 0.6213, 0.0402], ["Ge", 0.6332, 0.3921, 0.0448], ["Ge", 0.8626, 0.1111, 0.0379], ["Ge", 0.6396, 0.8879, 0.0431], ["Ge", 0.8802, 0.6305, 0.0353], ["Ge", 0.0149, 0.2174, 0.0039], ["Ge", 0.2341, 0.0289, 0.9974], ["Ge", 0.9665, 0.7855, 0.9948], ["Ge", 0.2482, 0.5007, 0.9979], ["Ge", 0.5371, 0.2795, 0.9974], ["Ge", 0.7483, 0.985, 0.9874], ["Ge", 0.5219, 0.7445, 0.0111], ["Ge", 0.7157, 0.5377, 0.0004], ["O", 0.1826, 0.8489, 0.7636], ["Nb", 0.8332, 0.1309, 0.5735], ["Nb", 0.5554, 0.0429, 0.8325], ["O", 0.3013, 0.9912, 0.9554], ["Nb", 0.9201, 0.8259, 0.4624], ["Si", 0.3653, 0.8036, 0.8291], ["Nb", 0.9852, 0.5673, 0.6904], ["O", 0.3259, 0.3303, 0.5967], ["O", 0.8327, 0.0453, 0.9468], ["O", 0.9232, 0.76, 0.5778], ["O", 0.884, 0.6225, 0.8626], ["O", 0.7683, 0.7963, 0.8163], ["O", 0.5489, 0.5508, 0.6048], ["O", 0.7118, 0.9681, 0.6872], ["O", 0.8799, 0.0579, 0.5284], ["O", 0.5933, 0.6523, 0.4107], ["Nb", 0.76, 0.4127, 0.4567], ["Nb", 0.4285, 0.5989, 0.6399], ["Si", 0.0076, 0.0911, 0.8259], ["O", 0.3248, 0.7709, 0.7125], ["O", 0.4165, 0.6964, 0.854], ["Si", 0.1828, 0.2856, 0.8443], ["Nb", 0.8078, 0.0444, 0.896], ["Si", 0.426, 0.8366, 0.6881], ["O", 0.3701, 0.4845, 0.6739], ["O", 0.2423, 0.6218, 0.7645], ["Nb", 0.3923, 0.3257, 0.5485], ["Nb", 0.6617, 0.9268, 0.7394], ["Nb", 0.1776, 0.4739, 0.7749], ["O", 0.2669, 0.7399, 0.9241], ["O", 0.8157, 0.5931, 0.7806], ["O", 0.2761, 0.7856, 0.4398], ["O", 0.4668, 0.5636, 0.9137], ["O", 0.3133, 0.6468, 0.6136], ["O", 0.4599, 0.9315, 0.4254], ["O", 0.9521, 0.9488, 0.4304], ["Nb", 0.7904, 0.3095, 0.9414], ["O", 0.6349, 0.6773, 0.8792], ["O", 0.1801, 0.1509, 0.6111], ["O", 0.8264, 0.849, 0.9858], ["O", 0.0315, 0.4695, 0.7452], ["O", 0.8325, 0.8717, 0.8919], ["Nb", 0.8599, 0.7666, 0.7653], ["O", 0.8135, 0.3403, 0.7599], ["O", 0.781, 0.9623, 0.5789], ["O", 0.5452, 0.381, 0.5407], ["O", 0.1456, 0.6232, 0.3925], ["O", 0.4756, 0.3972, 0.9702], ["O", 0.6123, 0.9861, 0.9586], ["Si", 0.4012, 0.2035, 0.885], ["O", 0.8382, 0.8432, 0.6402], ["O", 0.5187, 0.7706, 0.4837], ["O", 0.1352, 0.6018, 0.9867], ["O", 0.7044, 0.1102, 0.7399], ["Si", 0.2495, 0.4182, 0.6879], ["Nb", 0.7743, 0.1875, 0.7769], ["O", 0.2807, 0.481, 0.9477], ["O", 0.9928, 0.6976, 0.4442], ["O", 0.2494, 0.2925, 0.6654], ["O", 0.3005, 0.3944, 0.5105], ["O", 0.9862, 0.2046, 0.5756], ["O", 0.3935, 0.779, 0.785], ["O", 0.0546, 0.5078, 0.8114], ["O", 0.2945, 0.8564, 0.5161], ["Si", 0.4322, 0.004, 0.6243], ["Nb", 0.7797, 0.7438, 0.8632], ["Nb", 0.1431, 0.6592, 0.9351], ["O", 0.4708, 0.1803, 0.8458], ["Si", 0.8769, 0.7231, 0.6195], ["O", 0.8125, 0.116, 0.6276], ["O", 0.4296, 0.928, 0.8399], ["O", 0.0296, 0.9824, 0.5817], ["O", 0.2659, 0.2065, 0.8706], ["Nb", 0.3917, 0.8648, 0.4677], ["O", 0.5099, 0.9099, 0.7151], ["O", 0.4922, 0.7301, 0.6659], ["O", 0.8754, 0.3966, 0.8312], ["O", 0.7106, 0.2389, 0.5656], ["O", 0.8842, 0.4116, 0.9066], ["O", 0.7898, 0.2718, 0.4309], ["O", 0.7343, 0.4749, 0.5673], ["O", 0.9275, 0.2771, 0.9671], ["O", 0.7167, 0.5774, 0.4848], ["O", 0.8708, 0.4715, 0.686], ["O", 0.3721, 0.9223, 0.6558], ["O", 0.9719, 0.6558, 0.6441], ["O", 0.9112, 0.1111, 0.7936], ["O", 0.4388, 0.8414, 0.9831], ["O", 0.0961, 0.2, 0.8212], ["Nb", 0.9746, 0.4719, 0.8698], ["O", 0.0859, 0.58, 0.8935], ["Nb", 0.6717, 0.7183, 0.4995], ["O", 0.573, 0.9846, 0.6227], ["O", 0.0148, 0.8658, 0.505], ["O", 0.2515, 0.3969, 0.7325], ["Si", 0.2871, 0.2285, 0.628], ["O", 0.7579, 0.7842, 0.4433], ["O", 0.7564, 0.6491, 0.6136], ["O", 0.443, 0.0945, 0.911], ["O", 0.6198, 0.1147, 0.409], ["O", 0.3944, 0.5106, 0.4367], ["O", 0.3807, 0.9719, 0.5826], ["O", 0.4035, 0.1737, 0.5408], ["Nb", 0.922, 0.899, 0.5484], ["O", 0.9398, 0.0827, 0.866], ["Si", 0.4968, 0.6842, 0.891], ["Si", 0.2883, 0.7568, 0.7555], ["O", 0.0822, 0.9747, 0.8191], ["Si", 0.6691, 0.5899, 0.5845], ["O", 0.1278, 0.4888, 0.4504], ["O", 0.2212, 0.8015, 0.8327], ["O", 0.3967, 0.0239, 0.4887], ["O", 0.1001, 0.3613, 0.8714], ["O", 0.5905, 0.9727, 0.7863], ["Si", 0.6878, 0.3629, 0.5447], ["O", 0.7379, 0.4599, 0.9585], ["O", 0.7542, 0.3497, 0.5056], ["O", 0.8406, 0.9206, 0.7516], ["Nb", 0.9016, 0.4625, 0.7839], ["O", 0.3992, 0.1415, 0.632], ["O", 0.6138, 0.4353, 0.436], ["O", 0.7568, 0.2093, 0.9002], ["O", 0.0209, 0.7673, 0.9492], ["O", 0.6645, 0.2364, 0.9711], ["O", 0.6408, 0.6812, 0.5499], ["O", 0.137, 0.4971, 0.6774], ["O", 0.9382, 0.6949, 0.7243], ["Si", 0.1174, 0.8467, 0.8043], ["Nb", 0.3186, 0.0056, 0.5352], ["O", 0.6896, 0.7688, 0.7455], ["O", 0.6614, 0.0035, 0.8698], ["O", 0.1767, 0.0924, 0.5408], ["O", 0.1204, 0.1187, 0.4099], ["O", 0.2749, 0.2869, 0.4332], ["O", 0.8937, 0.4894, 0.4402], ["O", 0.8027, 0.822, 0.5089], ["O", 0.4896, 0.815, 0.9107], ["O", 0.9987, 0.7716, 0.7983], ["O", 0.6705, 0.1719, 0.8148], ["O", 0.2433, 0.3706, 0.8122], ["Nb", 0.7352, 0.9735, 0.6381], ["Si", 0.0941, 0.1105, 0.578], ["O", 0.6124, 0.6449, 0.9849], ["Nb", 0.2734, 0.4268, 0.4582], ["O", 0.4225, 0.3349, 0.9028], ["Si", 0.4138, 0.4437, 0.9321], ["Nb", 0.4599, 0.9444, 0.9413], ["O", 0.1224, 0.129, 0.9814]]}, "structure_after_r2scan": {"lattice_angstrom": [[11.361, 0.0, 0.0], [0.0, 11.361, 0.0], [0.0, 0.0, 36.017]], "sites_fractional": [["Ge", 0.0178, 0.0185, 0.3899], ["Ge", 0.2171, 0.2232, 0.3894], ["Ge", 0.0232, 0.5357, 0.4067], ["Ge", 0.2446, 0.7388, 0.3908], ["Ge", 0.5198, 0.0165, 0.3874], ["Ge", 0.7222, 0.2179, 0.3893], ["Ge", 0.5202, 0.5169, 0.3995], ["Ge", 0.7204, 0.7328, 0.3963], ["Ge", 0.1082, 0.3834, 0.3591], ["Ge", 0.3703, 0.1251, 0.3534], ["Ge", 0.1259, 0.875, 0.3541], ["Ge", 0.3847, 0.6214, 0.355], ["Ge", 0.618, 0.3748, 0.3556], ["Ge", 0.8735, 0.1234, 0.3527], ["Ge", 0.6301, 0.8737, 0.3527], ["Ge", 0.8779, 0.6236, 0.361], ["Ge", 0.9999, 0.2535, 0.3156], ["Ge", 0.2496, 0.9978, 0.3143], ["Ge", 0.995, 0.7479, 0.3167], ["Ge", 0.2479, 0.4978, 0.3175], ["Ge", 0.4975, 0.2514, 0.3148], ["Ge", 0.7525, 0.9979, 0.3137], ["Ge", 0.5004, 0.7494, 0.3147], ["Ge", 0.7524, 0.5004, 0.3176], ["Ge", 0.125, 0.125, 0.276], ["Ge", 0.375, 0.375, 0.276], ["Ge", 0.125, 0.625, 0.276], ["Ge", 0.375, 0.875, 0.276], ["Ge", 0.625, 0.125, 0.276], ["Ge", 0.875, 0.375, 0.276], ["Ge", 0.625, 0.625, 0.276], ["Ge", 0.875, 0.875, 0.276], ["Ge", 0.0, 0.0, 0.2366], ["Ge", 0.25, 0.25, 0.2366], ["Ge", 0.0, 0.5, 0.2366], ["Ge", 0.25, 0.75, 0.2366], ["Ge", 0.5, 0.0, 0.2366], ["Ge", 0.75, 0.25, 0.2366], ["Ge", 0.5, 0.5, 0.2366], ["Ge", 0.75, 0.75, 0.2366], ["Ge", 0.125, 0.375, 0.1971], ["Ge", 0.375, 0.125, 0.1971], ["Ge", 0.125, 0.875, 0.1971], ["Ge", 0.375, 0.625, 0.1971], ["Ge", 0.625, 0.375, 0.1971], ["Ge", 0.875, 0.125, 0.1971], ["Ge", 0.625, 0.875, 0.1971], ["Ge", 0.875, 0.625, 0.1971], ["Ge", 0.0, 0.25, 0.1577], ["Ge", 0.25, 0.0, 0.1577], ["Ge", 0.0, 0.75, 0.1577], ["Ge", 0.25, 0.5, 0.1577], ["Ge", 0.5, 0.25, 0.1577], ["Ge", 0.75, 0.0, 0.1577], ["Ge", 0.5, 0.75, 0.1577], ["Ge", 0.75, 0.5, 0.1577], ["Ge", 0.125, 0.125, 0.1183], ["Ge", 0.375, 0.375, 0.1183], ["Ge", 0.125, 0.625, 0.1183], ["Ge", 0.375, 0.875, 0.1183], ["Ge", 0.625, 0.125, 0.1183], ["Ge", 0.875, 0.375, 0.1183], ["Ge", 0.625, 0.625, 0.1183], ["Ge", 0.875, 0.875, 0.1183], ["Ge", 0.9967, 0.9994, 0.0785], ["Ge", 0.2576, 0.249, 0.0776], ["Ge", 0.0013, 0.4992, 0.0768], ["Ge", 0.2455, 0.7517, 0.0772], ["Ge", 0.4982, 0.0051, 0.078], ["Ge", 0.753, 0.2487, 0.0787], ["Ge", 0.4961, 0.5015, 0.0814], ["Ge", 0.7565, 0.7488, 0.0792], ["Ge", 0.128, 0.3682, 0.0384], ["Ge", 0.3883, 0.1373, 0.0337], ["Ge", 0.1217, 0.8819, 0.0365], ["Ge", 0.3754, 0.6209, 0.0408], ["Ge", 0.6331, 0.3907, 0.0446], ["Ge", 0.8607, 0.1108, 0.0376], ["Ge", 0.6365, 0.8855, 0.0436], ["Ge", 0.8812, 0.63, 0.0362], ["Ge", 0.015, 0.217, 0.0057], ["Ge", 0.2327, 0.0301, 0.9993], ["Ge", 0.9691, 0.7848, 0.9969], ["Ge", 0.2462, 0.5045, 0.0], ["Ge", 0.5363, 0.2832, 0.9966], ["Ge", 0.746, 0.9803, 0.9899], ["Ge", 0.5225, 0.7411, 0.0118], ["Ge", 0.7178, 0.5375, 0.002], ["O", 0.183, 0.8458, 0.762], ["Nb", 0.844, 0.1223, 0.5734], ["Nb", 0.5557, 0.051, 0.8318], ["O", 0.2989, 0.9868, 0.9576], ["Nb", 0.9241, 0.8227, 0.4612], ["Si", 0.3651, 0.81, 0.8284], ["Nb", 0.9892, 0.56, 0.6903], ["O", 0.3328, 0.3238, 0.5964], ["O", 0.8309, 0.039, 0.9481], ["O", 0.9307, 0.7522, 0.5781], ["O", 0.8835, 0.6227, 0.8631], ["O", 0.7737, 0.7968, 0.8158], ["O", 0.5514, 0.5468, 0.6035], ["O", 0.7187, 0.9629, 0.6865], ["O", 0.8909, 0.048, 0.5284], ["O", 0.5927, 0.6535, 0.4099], ["Nb", 0.7687, 0.409, 0.4551], ["Nb", 0.4367, 0.5938, 0.6404], ["Si", 0.0007, 0.0885, 0.8271], ["O", 0.3297, 0.7689, 0.7122], ["O", 0.4117, 0.7024, 0.8538], ["Si", 0.1792, 0.2822, 0.8441], ["Nb", 0.8092, 0.0429, 0.8977], ["Si", 0.433, 0.8314, 0.6879], ["O", 0.3738, 0.4789, 0.6736], ["O", 0.2447, 0.6191, 0.7637], ["Nb", 0.3986, 0.3187, 0.5479], ["Nb", 0.6671, 0.9255, 0.7393], ["Nb", 0.1809, 0.4699, 0.7744], ["O", 0.2673, 0.7415, 0.9247], ["O", 0.8172, 0.5917, 0.7817], ["O", 0.2816, 0.7835, 0.4383], ["O", 0.4616, 0.5659, 0.9129], ["O", 0.3206, 0.6484, 0.6161], ["O", 0.4686, 0.928, 0.4253], ["O", 0.9541, 0.9508, 0.4306], ["Nb", 0.7935, 0.3114, 0.9421], ["O", 0.6297, 0.675, 0.8769], ["O", 0.1883, 0.1422, 0.6111], ["O", 0.8282, 0.8461, 0.9882], ["O", 0.0362, 0.4638, 0.7454], ["O", 0.819, 0.8683, 0.8927], ["Nb", 0.8636, 0.763, 0.7651], ["O", 0.8178, 0.3395, 0.7591], ["O", 0.7884, 0.9564, 0.5788], ["O", 0.5528, 0.3707, 0.54], ["O", 0.1547, 0.6135, 0.3939], ["O", 0.4749, 0.401, 0.9694], ["O", 0.608, 0.988, 0.9604], ["Si", 0.3943, 0.2032, 0.8864], ["O", 0.8419, 0.834, 0.6403], ["O", 0.525, 0.7634, 0.4835], ["O", 0.1361, 0.6093, 0.9895], ["O", 0.7101, 0.1087, 0.7376], ["Si", 0.2543, 0.4102, 0.6873], ["Nb", 0.7686, 0.1899, 0.7757], ["O", 0.2777, 0.4886, 0.9495], ["O", 0.9926, 0.6996, 0.4416], ["O", 0.2588, 0.2835, 0.6654], ["O", 0.307, 0.3848, 0.51], ["O", 0.9963, 0.1965, 0.5748], ["O", 0.3935, 0.7806, 0.7847], ["O", 0.0585, 0.5068, 0.8113], ["O", 0.2995, 0.8492, 0.5147], ["Si", 0.4402, 0.9963, 0.6233], ["Nb", 0.7759, 0.7415, 0.8626], ["Nb", 0.1447, 0.6614, 0.9372], ["O", 0.4714, 0.1846, 0.8485], ["Si", 0.8811, 0.7149, 0.6191], ["O", 0.8233, 0.1088, 0.6273], ["O", 0.4306, 0.9346, 0.8381], ["O", 0.0362, 0.9748, 0.5825], ["O", 0.2617, 0.1983, 0.869], ["Nb", 0.3993, 0.8577, 0.4663], ["O", 0.5162, 0.9066, 0.7148], ["O", 0.5013, 0.7225, 0.6674], ["O", 0.8781, 0.3972, 0.8309], ["O", 0.7214, 0.23, 0.5643], ["O", 0.8876, 0.4092, 0.9061], ["O", 0.7934, 0.2646, 0.4309], ["O", 0.739, 0.4646, 0.568], ["O", 0.9278, 0.2757, 0.968], ["O", 0.732, 0.5749, 0.4839], ["O", 0.8727, 0.4668, 0.687], ["O", 0.3805, 0.9151, 0.6551], ["O", 0.9751, 0.6471, 0.6442], ["O", 0.892, 0.1086, 0.7989], ["O", 0.4396, 0.8348, 0.9827], ["O", 0.0834, 0.2021, 0.8226], ["Nb", 0.9784, 0.4745, 0.8702], ["O", 0.0829, 0.581, 0.8962], ["Nb", 0.6804, 0.7134, 0.4982], ["O", 0.5812, 0.9777, 0.6222], ["O", 0.0227, 0.8551, 0.5052], ["O", 0.2554, 0.3924, 0.7322], ["Si", 0.2957, 0.2212, 0.6273], ["O", 0.7579, 0.7847, 0.4436], ["O", 0.7609, 0.6403, 0.6131], ["O", 0.4364, 0.0977, 0.9133], ["O", 0.6197, 0.1159, 0.4086], ["O", 0.3995, 0.5018, 0.4353], ["O", 0.3885, 0.9619, 0.582], ["O", 0.4093, 0.1665, 0.5411], ["Nb", 0.9321, 0.8892, 0.5475], ["O", 0.9471, 0.0699, 0.8689], ["Si", 0.4931, 0.6872, 0.8906], ["Si", 0.2899, 0.7544, 0.7549], ["O", 0.077, 0.9787, 0.814], ["Si", 0.674, 0.5822, 0.5834], ["O", 0.1353, 0.47, 0.4476], ["O", 0.2211, 0.8118, 0.8319], ["O", 0.4092, 0.0153, 0.4893], ["O", 0.106, 0.3654, 0.8716], ["O", 0.6019, 0.9735, 0.7862], ["Si", 0.6958, 0.3545, 0.5437], ["O", 0.7482, 0.4628, 0.9599], ["O", 0.7617, 0.3473, 0.5046], ["O", 0.8468, 0.9173, 0.7509], ["Nb", 0.9041, 0.4614, 0.784], ["O", 0.4078, 0.1337, 0.6314], ["O", 0.6256, 0.4379, 0.4346], ["O", 0.764, 0.2071, 0.9005], ["O", 0.0238, 0.7701, 0.9509], ["O", 0.6635, 0.2414, 0.9699], ["O", 0.6484, 0.6725, 0.5487], ["O", 0.1384, 0.4844, 0.6769], ["O", 0.9435, 0.6862, 0.7248], ["Si", 0.1176, 0.849, 0.8026], ["Nb", 0.3267, 0.996, 0.5344], ["O", 0.6944, 0.7664, 0.7456], ["O", 0.6623, 0.0146, 0.8681], ["O", 0.1842, 0.0827, 0.5404], ["O", 0.1224, 0.1162, 0.41], ["O", 0.2879, 0.2734, 0.4324], ["O", 0.9024, 0.4818, 0.4364], ["O", 0.8098, 0.8159, 0.5095], ["O", 0.4917, 0.8172, 0.9105], ["O", 0.002, 0.768, 0.7982], ["O", 0.6502, 0.1866, 0.8095], ["O", 0.242, 0.362, 0.8111], ["Nb", 0.7434, 0.9671, 0.6375], ["Si", 0.1031, 0.101, 0.5777], ["O", 0.6149, 0.6434, 0.9857], ["Nb", 0.2797, 0.4149, 0.4569], ["O", 0.4046, 0.3376, 0.9034], ["Si", 0.4075, 0.4476, 0.9323], ["Nb", 0.4572, 0.9437, 0.9429], ["O", 0.1207, 0.1283, 0.9827]]}, "definitions": "The barrier for holes is the channel's valence edge less the insulator's, and that for electrons is the insulator's conduction edge less the channel's. By our own rule, the glass's valence edge passes over one filled level for every 20 anions, which in oxides usually puts it 0.2 to 0.7 eV under the highest, and with nitrogen can put it further. Its conduction edge passes over up to as many empty levels that are spread over fewer than ten atoms.", "run_times": ["r²SCAN and HSE06 on the channel's crystal in our DFT code (8 atoms): 44 s on 16 vCPUs (Intel Xeon).", "melt, quench and vibrations of the glass with PET-MAD, 6 runs (99 atoms): 994 to 1,351 s each on 4 vCPUs (Intel Xeon).", "r²SCAN relaxation of the glass in our DFT code, 6 runs (99 atoms): 236 to 1,451 s each on 16 vCPUs (AMD EPYC, Intel Xeon).", "levels of the glass in our DFT code, once with HSE06 and twice with dielectric-dependent PBE0, 6 runs (99 atoms): 234 to 504 s each on 16 vCPUs (AMD EPYC, Intel Xeon).", "melt and quench of the insulator on the channel with PET-MAD, 10 runs (236 atoms): 551 to 1,412 s each on 16 vCPUs (AMD EPYC, Intel Xeon).", "r²SCAN relaxation of the stack in our DFT code, 10 runs (236 atoms): 270 to 757 s each on 16 vCPUs (AMD EPYC, Intel Xeon)."]}